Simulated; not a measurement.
{"formula": "Ba2AcSbO6", "space_group": "C2/m", "property": "spin–orbit splittings at the band edges", "method": {"name": "r²SCAN with spin–orbit coupling", "program": "dft", "known_error": "In our tests on 11 semiconductors with no atom heavier than tellurium, r²SCAN's split-off energies were typically 5% under the measured ones (in Carrier and Wei, arXiv:cond-mat/0403409), while its gaps are usually too narrow, and its spin splittings have had only one test against measurement (Sakano et al., arXiv:1205.3005)."}, "notes": ["The bands, and so the gap, were made self-consistent with spin–orbit coupling, with no atom moved.", "The crystal has an inversion, which with time reversal keeps every level twofold, so no band's spins are split.", "Coordinates of k are in the reciprocal axes of the conventional cell.", "The remaining notes are on the crystal's structure and ground state.", "The gap in r²SCAN is typically 20 to 30% too narrow, by our tests.", "With spin–orbit coupling a gap in r²SCAN is usually too narrow, so it needn't be nearer the real one than the gap without."], "structure": {"cell": {"a": 10.637, "b": 6.155, "c": 6.247, "beta": 124.91}, "sites": [["Ba", "4i", 0.2461, 0, 0.7381], ["Ac", "2a", 0, 0, 0], ["Sb", "2d", 0, 0.5, 0.5], ["O", "4i", 0.2772, 0, 0.2037], ["O", "8j", 0.0411, 0.2709, 0.3198]], "relaxed_in": "r²SCAN", "starting_structure": "a calculated one from the Open Quantum Materials Database"}, "values": {"r²SCAN_gap_without_the_coupling_eV": 4.47, "r²SCAN_gap_with_the_coupling_eV": 4.36, "valence_top_at": "zone-boundary point k = (0, 0, 0.5)", "conduction_bottom_at": "Γ", "valence_spin_splitting_meV": 0, "valence_spin_splitting_coefficient_α_eV_Å": 0, "conduction_spin_splitting_meV": 0, "conduction_spin_splitting_coefficient_α_eV_Å": 0}, "ground_state": {"method": "r²SCAN", "program": "dft", "energy_above_hull_meV_per_atom": 0, "magnetic_order": "none"}, "notes_on_the_results": {"notes": ["Without the coupling, neither edge is a threefold level that lies clear of the other bands, so no split-off energy is given.", "The remaining notes are on the crystal's structure and ground state.", "The crystal's relaxation began in space group P-1 with 10 atoms in the primitive cell, and ended within 0.03 Å of the higher symmetry of space group C2/m."]}, "run_times": {"this_property": ["r²SCAN+SOC single point with band energies (10 atoms, 60 k-points, with a search for the band edges over many further k-points): 3.9 min on 16 vCPUs (Intel Xeon)."]}}